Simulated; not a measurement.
{"formula": "NiPd2Zn", "space_group": "I4/mmm", "property": "relaxed structure and formation energy", "method": {"name": "r²SCAN", "program": "dft", "known_error": "On magnetic metals in our tests, it missed measured formation enthalpies by 0.08 eV per atom and volumes by 2% on average. Its competing phases and elements may have used any of our builds. Put on one zero, their energies agreed within 0.13 meV per atom in nine of ten, but about one magnetic run in fifty ended in another state."}, "notes": ["A learned potential took the relaxation's first steps, and DFT finished it. No distortion of lower symmetry was looked for, except any that an order of spins or orbitals brings, so the crystal may be unstable against one.", "The hull is built from a list of measured and predicted phases of these elements, in the same method. Most of those were relaxed by a learned potential and then loosely by DFT, which in a few left the potential's cell as it was.", "In our tests the cohesive energies of 22 transition metals missed by 0.4 eV per atom on average, and a compound carries its elements' errors in proportion.", "The states at the Fermi level are averaged over about 0.1 eV.", "The formation energy is relative to ferromagnetic fcc Ni, fcc Pd (ferromagnetic in r²SCAN, unlike the real metal; the moments lower that metal by about 10 meV per Pd atom) and hcp Zn.", "A non-collinear magnetic order, of which none was calculated, may be lower.", "r²SCAN can give a metal moments that are too large, or that the real one lacks, and can choose the wrong order."], "caution": "Some of these results are doubtful; see the notes after them.", "values": {"formation_energy_eV_per_atom": -0.283, "energy_above_hull_meV_per_atom": 77, "cohesive_energy_eV_per_atom": 3.86, "band_gap_eV": 0.0, "states_at_fermi_level_per_eV_per_atom": 0.94, "unenhanced_sommerfeld_coefficient_mJ_per_K2_per_mol_of_atoms": 2.21, "density_g_per_cm3": 10.42, "volume_Å3_per_atom": 13.43, "magnetic_order": "ferromagnetic", "kind_of_order_is_decided_in_this_method": false, "net_moment_μB_per_formula_unit": 1.07, "dimensions_of_bonding": 3, "is_polar": false, "nearest_neighbours_Å": {"Ni–Pd": 2.61, "Pd–Zn": 2.61}, "neighbours": {"Ni": "8 Pd at 2.61 Å and 4 Zn at 2.83 Å [cuboctahedron]", "Pd": "4 Ni at 2.61 Å, 4 Zn at 2.61 Å and 4 Pd at 2.83 Å [cuboctahedron]", "Zn": "8 Pd at 2.61 Å and 4 Ni at 2.83 Å [cuboctahedron]"}, "shortest_distances_of_other_pairs_Å": {"Ni–Ni": 4.0, "Zn–Zn": 4.0}, "lowest_mixture_of_other_formulas": [{"formula": "Pd2Zn", "space_group": "Pnma", "share_of_atoms": 0.75, "formation_energy_eV_per_atom": -0.48, "structure_is_from": "the Materials Project"}, {"formula": "Ni", "share_of_atoms": 0.25}], "energy_above_that_mixture_meV_per_atom": 77}, "structure": {"cell": {"a": 3.997, "c": 6.725}, "sites": [["Ni", "2a", 0, 0, 0], ["Pd", "4d", 0, 0.5, 0.25], ["Zn", "2b", 0, 0, 0.5]], "relaxed_in": "r²SCAN", "before_relaxation": {"source": "a calculated one from the Alexandria database", "space_group": "I4/mmm", "cell": {"a": 4.016, "c": 6.905}, "sites": [["Ni", "2a", 0, 0, 0], ["Pd", "4d", 0, 0.5, 0.25], ["Zn", "2b", 0, 0, 0.5]]}}, "notes_on_the_results": {"notes": ["Another structure of this formula, one built by analogy with a form of MnPd₂Zn, in space group Fm-3m, lies 1 meV per atom above the crystal, which counts as a tie, and has nearly the same volume.", "The magnetic order is undecided, since the lowest states are too close to rank with confidence."]}, "run_times": {"relaxation_and_ground_state": ["The learned potential PET-OMat, first guess at the structure, which DFT may not use (4 atoms): 6 s on 4 vCPUs (AMD EPYC).", "r²SCAN single point, 11 runs: from 5 s (4 atoms, 200 k-points, spin-polarised) to 38 s (16 atoms, 200 k-points, spin-polarised, light settings) on 4 vCPUs (Intel Xeon), summing to 2.9 min.", "r²SCAN single point, 4 runs (spin-polarised): from 10 s (16 atoms, 216 k-points, light settings) to 85 s (16 atoms, 1,152 k-points) on 16 vCPUs, summing to 2.2 min.", "r²SCAN relaxation (4 atoms, 9×9×9 k-mesh, spin-polarised, 6 steps): 15 s on 4 vCPUs (Intel Xeon).", "r²SCAN relaxation, 7 runs (spin-polarised): from 10 s (4 atoms, 3,888 k-points, 6 steps) to 81 s (8 atoms, 2,304 k-points, 10 steps) on 16 vCPUs, summing to 5.2 min.", "r²SCAN single point (8 atoms, 300 k-points, spin-polarised, light settings): 34 s on 4 vCPUs (Intel Xeon).", "r²SCAN single point, 2 runs (16 atoms, 400 k-points, spin-polarised): 1.7 to 3.1 min each on 16 vCPUs.", "r²SCAN relaxation (16 atoms, 200 k-points, spin-polarised, 6 steps): 3.1 min on 16 vCPUs (AMD EPYC).", "r²SCAN single point with band energies (4 atoms, 4,608 k-points, bands at 336 k-points, spin-polarised): 29 s on 16 vCPUs (Intel Xeon).", "Together these used 4.5 vCPU-hours."]}}